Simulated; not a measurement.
{"formula": "Rb3CuMn2Cl9", "space_group": "C2/m", "property": "band gap", "method": {"name": "HSE06, without phonons or spin–orbit coupling", "program": "dft", "known_error": "In our tests on 44 magnetic insulators of 3d metals, HSE06 missed the measured gap, mostly an edge of absorption, by 0.7 eV on average, and was usually too wide."}, "notes": ["Whether the gap is direct is judged in the zone of the magnetic cell, which is twice as large as the crystal's primitive cell and folds its bands.", "HSE06 can hold up moments and open a false gap in a compound that is really a metal, as many with one d electron or a mixed valence are.", "The remaining notes are on the crystal's structure and ground state.", "r²SCAN binds monovalent Cu in halides too weakly against divalent Cu and the metal, by 0.3 to 0.5 eV for each Cu atom in our tests against measurement. So it makes the real CuCl, CuBr and CuI unstable, and halides with less Cu too stable.", "r²SCAN+U can choose the wrong magnetic order, or give one to a crystal that really has none."], "caution": "The crystal's structure or ground state is in some doubt; see the notes after the results.", "values": {"band_gap_eV": 1.53, "gap_type": "direct", "least_direct_gap_eV": 1.53, "sizes_of_the_largest_moments_within_atomic_spheres_μB": {"Mn": 4.39, "Cu": 0.62}}, "structure": {"cell": {"a": 12.456, "b": 6.971, "c": 8.669, "beta": 92.15}, "sites": [["Rb", "2a", 0, 0, 0], ["Rb", "4i", 0.3298, 0, 0.6681], ["Cu", "2c", 0, 0, 0.5], ["Mn", "4i", 0.3374, 0, 0.1721], ["Cl", "2b", 0, 0.5, 0], ["Cl", "4e", 0.25, 0.25, 0], ["Cl", "4i", 0.185, 0, 0.3377], ["Cl", "8j", 0.0705, 0.2383, 0.6653]], "relaxed_in": "r²SCAN+U (U = 1.7 eV on Mn)", "starting_structure": "a calculated one from the Alexandria database"}, "ground_state": {"method": "r²SCAN+U", "program": "dft", "energy_above_hull_meV_per_atom": 6, "band_gap_eV": 0.46, "magnetic_order": "antiferromagnetic", "kind_of_order_is_decided_in_this_method": false}, "notes_on_the_results": {"notes": ["The remaining notes are on the crystal's structure and ground state.", "The crystal's relaxation began in space group P-3m1 with 15 atoms in the primitive cell, and didn't keep that symmetry.", "Against the structure on which the magnetic orders were first compared, the lowest one's relaxation strains the crystal by up to 3.3% and shifts atoms by up to 0.25 Å."]}, "run_times": {"this_property": ["HSE06 single point with band energies (30 atoms, 12 k-points, bands at 8 k-points, spin-polarised): 76 s on 32 vCPUs (Intel Xeon)."]}}